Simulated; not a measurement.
{"formula": "LaPd3Au2", "space_group": "P6/mmm", "property": "plasma frequency and Fermi velocity", "method": {"name": "r²SCAN", "program": "The DFT code and BoltzTraP2 26.3.1", "known_error": "In our tests on 28 metals, its plasma frequencies missed the measured ones by 13% in the median and were mostly too high, most of all in the magnets Fe and FeSn, at 1.7 and 2.6 times the measured."}, "notes": ["BoltzTraP2 interpolated the bands from 152 irreducible k-points. The sums over the Fermi surface are at 300 K, without spin–orbit coupling. The plasma frequency is Drude's, unscreened. All electrons are taken to have one mean free path λ, which isn't calculated. Correlations that make electrons heavier are left out."], "structure": {"cell": {"a": 5.497, "c": 4.465}, "sites": [["La", "1a", 0, 0, 0], ["Pd", "3g", 0.5, 0, 0.5], ["Au", "2c", "1/3", "2/3", 0]], "relaxed_in": "r²SCAN", "starting_structure": "a calculated one from the Alexandria database"}, "values": {"plasma_frequency_eV": 3.98, "rms_fermi_velocity_1e5_m_per_s": 5.61, "resistivity_times_mean_free_path_1e-16_ohm_m2": 19.3, "lowest_plasma_frequency_eV": 3.09, "highest_plasma_frequency_eV": 5.34, "resistivity_times_mean_free_path_along_best_axis_1e-16_ohm_m2": 12.3, "resistivity_times_mean_free_path_along_worst_axis_1e-16_ohm_m2": 27.0}, "ground_state": {"method": "r²SCAN", "program": "dft", "energy_above_hull_meV_per_atom": 14, "magnetic_order": "none"}, "notes_on_the_results": {"notes": ["The plasma frequency is 3.09 eV in the ab plane and 5.34 along c, with a root mean square of 3.98. On their own k-mesh, these sums have 0.38 states per eV and atom at the Fermi level.", "The resistivity times λ is 27.0 × 10⁻¹⁶ Ω m² in the ab plane and 12.3 along c, with a harmonic mean of 19.3."]}, "run_times": {"this_property": ["r²SCAN single point with band energies, 2 runs (6 atoms, 441 k-points): 9 s (bands at 72 k-points) and 17 s (bands at 152 k-points) on 4 vCPUs (AMD EPYC).", "r²SCAN single point with band energies (6 atoms, 441 k-points, bands at 320 k-points): 10 s on 16 vCPUs (AMD EPYC).", "BoltzTraP2, band interpolation and Boltzmann transport, 2 runs (6 atoms, 4 bands): 5 s (72 irreducible k-points) and 5 s (152 irreducible k-points) on 4 vCPUs (AMD EPYC).", "Together these used 5.1 vCPU-minutes."]}}